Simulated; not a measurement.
{"formula": "LiTaO3", "space_group": "Pnma", "property": "point defect", "of": {"defect": "W on Ta's site"}, "method": {"name": "HSE06 supercell at one k-point, with the atoms held where r²SCAN left them after a search in PBEsol, and corrected for its size", "program": "VASP 6.6.1, with our DFT code for the band gap and the permittivities, and pydefect 0.10.1 for the correction"}, "notes": ["Charges from +1 to −1 were calculated, in a supercell of 80 atoms whose images lie 9.9 Å apart. There, at one mean-value k-point, away from Γ, VASP relaxed eleven defect structures with PBEsol, and then, with r²SCAN, the best at each charge that the defect held. A relaxation stops, often at its first step in the second functional, once it is predicted to gain under 4 meV more in the first or 8 meV in the second, and that gain is counted. One that runs out of steps may have up to 50 meV left. The size correction (after Kumagai and Oba) uses a static permittivity of 19 to 76 by axis.", "Where W has a partly filled d or f shell, its levels are less sure, since its structures and spins come from semilocal functionals, and a hybrid too can misplace such a shell.", "Each charge's spin was chosen at a k-point that splits degenerate levels, and in PBEsol unless another came close there, so a higher one may be the true one. Only the nearest neighbours are listed, so longer bonds may be left out.", "In such a compound of Ta, HSE06's gap may be too wide as well as too narrow, and the levels' depths err with it.", "Spin–orbit coupling is left out, though it is strong in the 5d shell of W, so any level or spin that involves that shell is less sure.", "The remaining notes are on the crystal's structure and ground state.", "In a wide-gap oxide of Ti, V, Nb, Ta, Mo or W, the gap in r²SCAN is typically 0 to 15% below the measured edge of absorption, by our tests."], "structure": {"cell": {"a": 5.076, "b": 8.499, "c": 4.702}, "sites": [["Li", "4a", 0, 0, 0], ["Ta", "4c", 0.0564, 0.25, 0.4431], ["O", "4c", 0.3917, 0.25, 0.6924], ["O", "8d", 0.2022, 0.6023, 0.7068]], "relaxed_in": "r²SCAN", "starting_structure": "a calculated one from the Materials Project"}, "values": {"host_band_gap_eV": 4.24, "stable_charges": [1, 0, -1], "transition_levels": [{"charges": "+1/0", "above_valence_band_eV": 3.17, "below_conduction_band_eV": 1.07}, {"charges": "0/-1", "above_valence_band_eV": 4.05, "below_conduction_band_eV": 0.19}]}, "ground_state": {"method": "r²SCAN", "program": "our DFT code", "energy_above_hull_meV_per_atom": 111, "magnetic_order": "none"}, "notes_on_the_results": {"notes": ["VASP then ran HSE06 on three of the defect's structures and on the perfect cell, with the atoms held. Those are the states that were stable in r²SCAN or might become so, with any other spin that lay lowest in PBEsol but that neither of the two could hold, and the hybrid hasn't tested any other charge. The valence-band top is the perfect cell's highest level, moved by r²SCAN's step from its k-point to the true top, and the gap of 4.2 eV is HSE06's by our DFT code. These values leave out spin–orbit coupling, which hardly changes the ground state's gap.", "As the Fermi level rises through the gap, the defect's charge goes from +1 to 0, then −1. (+1/0) lies 3.17 eV above the valence-band top and 1.07 eV below the conduction-band bottom. (0/−1) lies 4.05 eV above the valence-band top and 0.19 eV below the conduction-band bottom.", "Counting from the valence-band top, the study from r²SCAN's energies, in the same gap, has (+1/0) at 3.28 eV; (0/−1) at 4.05 eV.", "At a charge of +1, it has 6 O at 1.83 to 2.01 Å, where Ta had 6 O at 1.91 to 2.08 Å. At a charge of 0, with one unpaired electron and 86% of the atoms' spin on one W, it has 6 O at 1.86 to 2.06 Å, where Ta had 6 O at 1.91 to 2.08 Å. At a charge of −1, with two unpaired electrons and 85% of the atoms' spin on one W, it has 6 O at 1.95 to 2.10 Å, where Ta had 6 O at 1.91 to 2.08 Å.", "The remaining notes are on the crystal's structure and ground state.", "The crystal lies 111 meV per atom above another structure of this formula, a measured one (COD 2101846) in space group R3c."], "on_the_method": {"known_error": "Twenty donors' levels were 0.13 eV from measured ones on average, but the eight deeper than 0.1 eV were 0.3 off and the worst 1.2."}}, "run_times": {"this_property": ["Our DFT code, r²SCAN single point (20 atoms, 48 k-points): 11 s on 4 vCPUs (AMD EPYC).", "Our DFT code, HSE06 single point (20 atoms, 32 k-points): 26 s on 16 vCPUs (AMD EPYC).", "Our DFT code, r²SCAN single point with band energies (20 atoms, 108 k-points, bands at 4 k-points): 16 s on 4 vCPUs (Intel Xeon Platinum 8488C).", "Our DFT code, r²SCAN DFPT Γ-point phonons, permittivity and Born charges with their ground state (20 atoms, 48 k-points, 192-point k-mesh for the field's response in a reduced basis): 4.0 min on 16 vCPUs (AMD EPYC).", "pydefect, finite-size charge corrections, 13 runs: 2 to 3 s each on 4 vCPUs (AMD EPYC), summing to 29 s.", "Its runs, timed or not, include those on the perfect crystal, and the semilocal search for the defect's structures."]}}